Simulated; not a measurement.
{"material": "amorphous Al₇₁Lu₁₄Mg₁₀La₅ oxide", "family": "amorphous high-κ oxides", "design": {"base": "Al", "second": "Mg", "second_percent": 10, "third": "Lu", "third_percent": 14, "fourth": "La", "fourth_percent": 5, "nitrogen": 0}, "nominal_atomic_percent": {"Al": 28.98, "La": 2.04, "Lu": 5.71, "Mg": 4.08, "O": 59.18}, "method": "One cell of this glass, which learned potentials quenched from the melt and DFT then relaxed. One cell's values scatter about the glass's. Springs kept the hot anions from pairing. So fast a quench leaves more disorder than a real glass has, and the composition may really crystallise or unmix. VASP then calculated the cells in r²SCAN+rVV10 at one k-point, without spin. A cell counts as relaxed if no force is over 0.15 eV/Å. A learned potential proposes how the ions follow a strain or a field, and directions in which it slides are pinned. That can leave one cell's modulus a fifth too high. The moduli are Voigt's averages, an upper bound. Neighbours are counted within 1.32 times the cation's usual distance to its three nearest anions, and their means are over the cations. The mean bond length averages each kind of bond's median. The formation energy is from the elements' crystals and molecules, whose runs had their own cutoff and k-meshes, with no correction. The electrons' responses are plain r²SCAN's. The spectrum is of independent electrons on a finer mesh, with the empty bands raised by HSE06's shift. Tauc's line is fitted where α is 30,000 to 200,000 per cm, and no gap is given where it ends well below the cells' lowest transitions. The index is at 633 nm, from ε∞ in a finite field, with that spectrum's dispersion.", "check_against_measurements": {"summary": "Against measurements on dense films and bulk glasses of oxides and oxynitrides, this method's mean error, and its root-mean-square error in a change, were: density 1% low and 5% (45 cases); Young's modulus 18% low and 21% (29 cases); index 1% high and 3% (34 cases); dielectric constant κ 3% low and 37% (76 cases); Tauc gap 13% low and 23% (31 cases, and 1 with no value). Over amorphous materials of all sorts, they were 1% high and 2% for 50 bond lengths, and 1% high and 13% for 53 coordination numbers. No formation energy or thermal conductivity was compared.", "properties": {"density": {"bar": "met", "least_change_taken_as_resolved": "12%"}, "Young's modulus": {"bar": "missed, with an error in a change of 21% (23% among films), against a bar of 11% and 64% for predicting no change", "least_change_taken_as_resolved": "26%"}, "refractive index": {"bar": "missed, with an error in a change of 4.1% among films, against a bar of 3.5% and 19% for predicting no change", "least_change_taken_as_resolved": "7%"}, "dielectric constant κ": {"bar": "missed, with an error in a change of 37% (45% among films), against a bar of 15% and 90% for predicting no change", "least_change_taken_as_resolved": "57%"}, "Tauc gap": {"bar": "missed, with an error in a change of 23%, against a bar of 9% and 39% for predicting no change", "least_change_taken_as_resolved": "26%"}, "mean bond length": {"bar": "missed, with an error in a change of 2.7% among films, against a bar of 2% and 22% for predicting no change", "least_change_taken_as_resolved": "4%"}, "mean coordination number": {"bar": "missed, with an error in a change of 13% (15% among films), against a bar of 10% and 69% for predicting no change", "least_change_taken_as_resolved": "17%"}}}, "atoms_in_the_cell": {"Al": 30, "La": 2, "Lu": 6, "Mg": 4, "O": 61}, "density_g_per_cm3": 4.362, "youngs_modulus_gpa": 123.032, "mean_coordination": 4.833, "mean_bond_length_angstrom": 1.965, "formation_energy_ev_per_atom": -3.316, "bulk_modulus_gpa": 92.112, "shear_modulus_gpa": 48.158, "failures": [], "structure_from_the_learned_potential": {"cubic_cell_side_angstrom": 10.709, "positions_angstrom": {"Al": [[7.162, 2.189, 8.905], [5.87, 2.5, 2.405], [6.439, 10.675, 7.306], [8.675, 6.664, 4.279], [9.992, 4.231, 4.414], [7.404, 8.098, 0.148], [10.178, 1.143, 4.973], [3.329, 0.462, 8.255], [9.216, 3.138, 7.26], [1.873, 5.771, 3.97], [4.466, 1.87, 10.511], [2.931, 9.944, 0.419], [6.437, 7.891, 2.823], [1.558, 6.378, 1.228], [0.893, 1.224, 1.108], [4.337, 7.46, 0.492], [0.288, 0.535, 7.56], [8.919, 9.111, 6.19], [4.777, 8.592, 8.639], [4.376, 4.269, 4.388], [5.457, 10.613, 2.23], [3.237, 8.419, 3.099], [1.092, 8.89, 4.601], [7.943, 3.712, 0.497], [9.359, 6.19, 1.46], [7.65, 7.318, 8.324], [4.986, 4.448, 9.921], [2.036, 8.47, 7.445], [2.219, 3.608, 1.102], [9.07, 2.005, 2.607]], "La": [[9.44, 9.543, 2.415], [2.746, 1.101, 4.168]], "Lu": [[10.666, 6.124, 6.864], [2.788, 5.856, 8.767], [10.226, 8.402, 9.67], [4.951, 2.957, 6.949], [0.019, 4.002, 9.572], [5.212, 6.831, 5.541]], "Mg": [[1.831, 3.12, 6.627], [6.872, 0.316, 4.658], [7.361, 4.91, 6.526], [8.967, 0.505, 10.028]], "O": [[5.968, 1.206, 6.198], [9.568, 5.624, 3.139], [5.554, 1.272, 1.047], [1.961, 10.212, 7.701], [9.474, 2.853, 5.571], [4.811, 10.198, 7.936], [9.405, 4.765, 7.976], [2.79, 9.473, 4.474], [1.271, 10.206, 0.827], [1.668, 5.216, 10.581], [10.464, 2.217, 8.098], [1.036, 1.46, 5.864], [5.868, 7.963, 1.09], [9.824, 1.013, 1.347], [6.821, 9.676, 2.858], [6.971, 6.915, 4.205], [4.348, 6.064, 10.28], [1.538, 7.492, 3.521], [9.407, 8.251, 4.663], [4.815, 7.886, 3.592], [1.014, 8.037, 6.118], [4.431, 4.62, 8.234], [3.734, 8.719, 10.076], [3.376, 0.589, 10.061], [7.47, 0.498, 8.606], [4.862, 3.791, 2.824], [0.019, 7.237, 0.971], [9.37, 4.705, 0.552], [3.418, 3.096, 5.28], [10.365, 2.877, 3.307], [8.539, 9.471, 0.193], [6.523, 4.429, 10.661], [9.798, 10.635, 6.325], [5.461, 2.378, 9.179], [9.145, 7.963, 7.555], [3.789, 3.428, 0.201], [1.87, 4.993, 2.348], [2.211, 1.987, 2.1], [0.792, 4.961, 5.086], [6.42, 8.321, 9.194], [7.61, 2.869, 2.087], [0.39, 10.416, 3.941], [1.345, 4.673, 7.794], [8.102, 7.419, 1.854], [3.707, 7.7, 7.493], [8.419, 2.453, 10.085], [3.487, 5.779, 4.625], [5.454, 1.135, 3.505], [7.208, 9.569, 6.143], [1.176, 7.441, 8.621], [8.97, 5.447, 5.512], [3.859, 9.899, 1.961], [5.689, 4.618, 5.519], [10.399, 10.374, 9.007], [3.142, 2.028, 7.662], [1.03, 2.641, 0.087], [8.669, 0.824, 3.878], [8.452, 7.013, 9.889], [2.918, 7.515, 1.497], [7.432, 3.171, 7.483], [6.667, 6.583, 7.14]]}}, "structure_relaxed_by_dft": {"cubic_cell_side_angstrom": 10.691, "positions_angstrom": {"Al": [[7.13, 2.179, 8.894], [5.859, 2.515, 2.388], [6.423, 10.642, 7.283], [8.67, 6.656, 4.247], [9.97, 4.217, 4.396], [7.395, 8.1, 0.167], [10.158, 1.146, 4.956], [3.33, 0.458, 8.229], [9.181, 3.123, 7.245], [1.859, 5.764, 3.966], [4.434, 1.854, 10.495], [2.915, 9.91, 0.413], [6.43, 7.902, 2.842], [1.557, 6.364, 1.244], [0.895, 1.2, 1.097], [4.342, 7.427, 0.514], [0.301, 0.548, 7.532], [8.905, 9.087, 6.191], [4.789, 8.561, 8.639], [4.37, 4.291, 4.354], [5.434, 10.609, 2.228], [3.223, 8.41, 3.104], [1.061, 8.87, 4.597], [7.934, 3.706, 0.498], [9.338, 6.191, 1.439], [7.659, 7.28, 8.35], [4.976, 4.427, 9.905], [2.046, 8.461, 7.418], [2.206, 3.593, 1.1], [9.059, 2.001, 2.6]], "La": [[9.437, 9.538, 2.403], [2.745, 1.093, 4.178]], "Lu": [[10.635, 6.114, 6.848], [2.79, 5.846, 8.752], [10.248, 8.403, 9.679], [4.955, 2.965, 6.908], [0.003, 3.991, 9.557], [5.201, 6.848, 5.547]], "Mg": [[1.832, 3.131, 6.604], [6.856, 0.31, 4.636], [7.351, 4.915, 6.523], [8.958, 0.509, 9.994]], "O": [[5.935, 1.179, 6.17], [9.552, 5.599, 3.115], [5.542, 1.275, 1.039], [1.966, 10.197, 7.659], [9.446, 2.846, 5.557], [4.805, 10.163, 7.929], [9.34, 4.761, 7.961], [2.765, 9.45, 4.487], [1.246, 10.154, 0.818], [1.655, 5.207, 10.574], [10.43, 2.213, 8.084], [1.029, 1.461, 5.86], [5.867, 7.944, 1.107], [9.807, 1.015, 1.336], [6.805, 9.682, 2.866], [6.971, 6.923, 4.212], [4.348, 6.041, 10.274], [1.514, 7.479, 3.51], [9.422, 8.234, 4.661], [4.809, 7.909, 3.608], [1.014, 8.003, 6.111], [4.446, 4.616, 8.214], [3.741, 8.685, 10.072], [3.349, 0.574, 10.034], [7.451, 0.495, 8.581], [4.878, 3.835, 2.79], [0.028, 7.232, 0.982], [9.358, 4.694, 0.551], [3.408, 3.116, 5.241], [10.367, 2.855, 3.309], [8.528, 9.473, 0.193], [6.508, 4.403, 10.649], [9.787, 10.609, 6.309], [5.429, 2.363, 9.161], [9.142, 7.946, 7.563], [3.767, 3.418, 0.192], [1.871, 4.969, 2.354], [2.22, 1.96, 2.086], [0.784, 4.949, 5.077], [6.427, 8.297, 9.208], [7.603, 2.862, 2.08], [0.393, 10.41, 3.926], [1.331, 4.667, 7.777], [8.103, 7.425, 1.878], [3.714, 7.689, 7.479], [8.405, 2.454, 10.059], [3.472, 5.792, 4.618], [5.434, 1.159, 3.495], [7.194, 9.532, 6.127], [1.205, 7.446, 8.617], [8.949, 5.438, 5.484], [3.835, 9.887, 1.96], [5.68, 4.628, 5.497], [10.407, 10.371, 8.985], [3.139, 2.018, 7.613], [1.022, 2.624, 0.087], [8.655, 0.82, 3.869], [8.459, 6.998, 9.918], [2.925, 7.486, 1.514], [7.394, 3.153, 7.461], [6.659, 6.582, 7.159]]}}, "run_times": ["melt and quench on the learned potential PET-MAD-S 1.6 (with VASP's single points, to correct its pressure), 6 runs (98 to 103 atoms): 2,829 to 4,994 s each on 4 vCPUs (Intel Xeon).", "r²SCAN+rVV10 relaxation in VASP, 6 runs (98 to 103 atoms): 415 to 2,533 s each on 16 vCPUs (AMD EPYC, Intel Xeon).", "r²SCAN response to a field in VASP, 4 runs (98 to 103 atoms): 1,729 to 5,427 s each on 16 vCPUs (AMD EPYC).", "r²SCAN+rVV10 force constants in VASP, 4 runs (98 to 103 atoms): 649 to 817 s each on 16 vCPUs (AMD EPYC, Intel Xeon).", "r²SCAN+rVV10 elastic constants in VASP, 6 runs (98 to 103 atoms): 1,026 to 1,837 s each on 16 vCPUs (AMD EPYC).", "HSE06 levels in VASP, 4 runs (98 to 103 atoms): 223 to 255 s each on 16 vCPUs (AMD EPYC).", "r²SCAN optical spectrum in VASP, 4 runs (98 to 103 atoms): 717 to 834 s each on 16 vCPUs (AMD EPYC, Intel Xeon)."]}